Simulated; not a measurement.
{"formula": "Zr2TiInN", "space_group": "P4/mmm", "property": "orbital make-up of the electronic states", "method": {"name": "r²SCAN, with Löwdin's projections of the states", "program": "our DFT code", "known_error": "In our tests on 61 crystals, our DFT code and VASP agreed within 0.05 eV on a centre and 1 point on a share nine times in ten, but another choice of orbitals often changes a share by 10 to 60% of itself, and typically moves a centre by 0.1 eV, or by 0.3 for an early metal's d and 0.7 for a metal's p."}, "notes": ["Our DFT code projects the states on free atoms' orbitals, made orthogonal by Löwdin's method, and our own script averages over energy, so counts and shares are approximate.", "A shell's centre is the mean energy of the middle 80% of its filled states, over all its element's atoms, and its marks are the means around their 10% and 90% points. Its count includes its share of the bonds, so a formally empty shell has one too.", "What a shell has below the lowest energy that is counted, as in the 2s bands of N, O and F, is left out, so its count can be short.", "Energies are from the Fermi level, and states are counted down to −12 eV, or −17 for In 5s. A shell may have gaps between its marks, so its centre is a mean and needn't be a level. Weight in a distant band can pull a mark far out, and the centre too.", "Densities of states are of both spins, and are converged to about 5%, except beside narrow peaks and in dips. Those at the Fermi level are averaged over about 0.1 eV, so beside a steep edge they take in its tail.", "The rest of the states lies in shells that aren't named, such as most elements' outer s, or in no orbital, as between the atoms. Most metals' empty p shells aren't projected on, so their neighbours' counts and shares take in part of that weight.", "These states are calculated without spin–orbit coupling, which would split In 5p.", "The remaining notes are on the crystal's structure and ground state.", "r²SCAN can give a metal moments that are too large, or that the real one lacks, and can choose the wrong order."], "structure": {"cell": {"a": 4.586, "c": 4.084}, "sites": [["Zr", "2e", 0, 0.5, 0.5], ["Ti", "1a", 0, 0, 0], ["In", "1c", 0.5, 0.5, 0], ["N", "1b", 0, 0, 0.5]], "relaxed_in": "r²SCAN", "starting_structure": "a calculated one from the Alexandria database"}, "values": {"filled_shells": {"Zr 4d": {"electrons_per_atom": 3.0, "centre_eV": -2.39, "lower_mark_eV": -6.0, "upper_mark_eV": -0.5}, "Ti 3d": {"electrons_per_atom": 2.7, "centre_eV": -1.93, "lower_mark_eV": -5.6, "upper_mark_eV": -0.5}, "In 5s": {"electrons_per_atom": 1.1, "centre_eV": -6.69, "lower_mark_eV": -7.6, "upper_mark_eV": -5.0}, "In 5p": {"electrons_per_atom": 2.5, "centre_eV": -2.65, "lower_mark_eV": -4.5, "upper_mark_eV": -1.7}, "N 2p": {"electrons_per_atom": 4.1, "centre_eV": -5.21, "lower_mark_eV": -6.5, "upper_mark_eV": -3.9}}, "states_at_the_fermi_level_per_eV_per_atom": 0.35, "mean_states_per_eV_per_atom_in_ranges_from_the_fermi_level": {"−1.5 to 0 eV": 0.52, "−0.3 to 0 eV": 0.25, "0 to 0.3 eV": 0.81, "0 to 1.5 eV": 0.8}, "shares_at_the_fermi_level_percent": {"Zr 4d": 74, "Ti 3d": 16, "In 5p": 3, "N 2p": 2, "the rest": 5}, "states_at_the_fermi_level_per_eV_per_atom_of_its_element": {"Zr 4d": 0.65, "Ti 3d": 0.27, "In 5s": 0.005, "In 5p": 0.046, "N 2p": 0.041}}, "ground_state": {"method": "r²SCAN", "program": "our DFT code", "energy_above_hull_meV_per_atom": 37, "magnetic_order": "antiferromagnetic"}, "notes_on_the_results": {"notes": ["Within 1.5 eV of the Fermi level the density of states, per eV and atom and averaged over about 0.1 eV, is highest (1.13) at +0.35 eV. It stays above half of that from +0.08 to +1.48 eV. Within 1.5 eV of the Fermi level it is lowest (0.22) at −0.15 eV."]}, "run_times": {"this_property": ["Our DFT code, r²SCAN single point with density of states (10 atoms, 320 k-points, 1,568-point k-mesh for the density of states, spin-polarised): 21 s on 16 vCPUs (AMD EPYC)."]}}